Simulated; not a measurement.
{"formula": "HoCoO3", "space_group": "Pnma", "property": "relaxed structure and ground state", "method": {"name": "vdW-DF2", "program": "VASP 6.6.1", "in_general": "The crystal is relaxed with density functional theory in VASP, a plane-wave PAW code, using vdW-DF2, a nonlocal van der Waals functional, with spin. DFT starts from a learned potential's guess (PET-MAD or PET-OMat) where that lies near the starting structure, and from the starting structure too where the guess goes far. A few collinear magnetic orders are tried wherever a moment survives, and the relaxation keeps the starting symmetry unless such an order lowers it. All this is at 0 K, for perfectly ordered crystals, without zero-point energy, spin–orbit coupling or a Hubbard U. VASP gives the energies, forces and stresses, and our own optimiser moves the atoms and the cell, with the stress corrected for the finite cutoff.", "caveats": ["Holding 4f in the core can leave false steps in formation energy against La and Lu, which keep it in the valence. We haven't measured them in vdW-DF2. A frozen 4f shell overstates the lanthanides' contraction. In our r²SCAN tests against measured cells, insulators' volumes were typically 2% too large with Pr or Nd and 1 to 2% too small with Dy to Tm, against 0.5% too large with Y, La or Lu.", "Our PAW files hold the 4f electrons of Ho in the core, as those of a trivalent ion, so its 4f moments and levels are left out unless a method treats that shell by name."]}, "notes": ["Ho is calculated as trivalent, with its 4f electrons held in the core, so their moment and levels are left out.", "Holding 4f in the core can leave false steps in formation energy against La and Lu, which keep it in the valence. We haven't measured them in vdW-DF2. A frozen 4f shell overstates the lanthanides' contraction. In our r²SCAN tests against measured cells, insulators' volumes were typically 2% too large with Pr or Nd and 1 to 2% too small with Dy to Tm, against 0.5% too large with Y, La or Lu."], "structure": {"cell": {"a": 5.613, "b": 7.524, "c": 5.247}, "sites": [["Ho", "4c", 0.0759, 0.25, 0.4797], ["Co", "4a", 0, 0, 0], ["O", "4c", 0.466, 0.25, 0.6077], ["O", "8d", 0.1967, 0.5532, 0.6893]], "relaxed_in": "vdW-DF2", "starting_structure": "a measured one from the Crystallography Open Database", "before_relaxation": {"space_group": "Pnma", "cell": {"a": 5.416, "b": 7.375, "c": 5.144}, "sites": [["Ho", "4c", 0.068, 0.25, 0.482], ["Co", "4a", 0, 0, 0], ["O", "4c", 0.4747, 0.25, 0.5957], ["O", "8d", 0.1999, 0.5485, 0.6952]]}}, "values": {"volume_Å3_per_atom": 11.08, "density_g_per_cm3": 8.15, "formation_energy_eV_per_atom": -2.637, "band_gap_eV": 0.56, "least_direct_gap_eV": 0.56, "magnetic_order_without_4f_moments": "none"}, "measured": ["Measured at an unlisted temperature: a = 5.416 Å, b = 7.375 Å and c = 5.144 Å (Alonso et al., Journal of Materials Chemistry 16, 1555, 2006; COD 7221402). The relaxed volume is 7.8% larger. In the measured cell, the relaxed fractional coordinates put every atom within 0.08 Å of its measured place."], "notes_on_the_results": {"notes": ["Relaxed HoCoO₃: space group Pnma, 20 atoms in the primitive cell, 11.08 Å³ per atom, 8.15 g/cm³", "Neighbours: Ho has 8 O at 2.25 to 2.62 Å [1 more O at 3.14 Å]. Co has 6 O (2 at 1.97 and 4 at 2.01 Å) [CoO₆ octahedron]. O1 has 2 Co at 1.97 Å (145° apart) and 2 Ho at 2.25 and 2.29 Å. O2 has 2 Co at 2.01 Å (146° apart) and 3 Ho (1 at 2.31, 1 at 2.48 and 1 at 2.62 Å). The shortest Ho–Co distance is 3.04 Å, Ho–Ho 3.70 Å and Co–Co 3.76 Å.", "Formation energy: −2.637 eV per atom, from hcp Ho (space group P6_3/mmc), ferromagnetic hcp Co (space group P6_3/mmc) and O₂ molecules.", "Magnetism: no moments. No lower state came from starting with parallel or opposed spins. Ho's 4f moment is left out, since its 4f electrons are held in the core.", "Band gap (vdW-DF2): 0.56 eV, direct, at Γ."]}, "run_times": {"this_calculation": ["VASP, vdW-DF2 single point, 11 runs: from 34 s (20 atoms, 36 k-points, light settings) to 2.2 h (40 atoms, 32 k-points, spin-polarised, light settings) on 32 vCPUs, summing to 4.6 h.", "The learned potential PET-OMat, finite-difference Hessian to precondition DFT's relaxation, 3 runs (20 atoms): 8 to 11 s each on 4 vCPUs (Intel Xeon), summing to 28 s.", "VASP, vdW-DF2 relaxation, 3 runs (20 atoms): from 8.2 min (54 k-points, 6 steps) to 79 min (90 k-points, spin-polarised, 10 steps) on 32 vCPUs (Intel Xeon), summing to 2.7 h.", "VASP, vdW-DF2 single point with band energies (20 atoms, 96 k-points, bands at 131 k-points): 6.0 min on 32 vCPUs (Intel Xeon).", "Together these used 236 vCPU-hours."]}}